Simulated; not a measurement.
{"series": "Core levels after adsorption of the chlorosilanes on bare Cu(111)", "what_changes": "the number of Cl", "about": "These values are gathered from the members' own records, and the series may have further members that aren't given here. A pair of members is compared in the methods that have both. The methods disagree on it if two put it in opposite orders, each by more than any stated margin, and it's otherwise too close to tell if one is within that margin. Signs are counted likewise. A percentage is null where the mean size is within the margin. Agreement between methods doesn't show that they're right.", "quantities": [{"quantity": "Si 2p3/2 binding energy from the Fermi level, in eV", "methods_and_checks": ["Plane-wave PAW DFT in VASP 6.6.1, as the difference of total energies with and without a core hole, corrected on a surface for the hole's periodic images. Each functional takes the same structure, which r²SCAN+rVV10 in our DFT code relaxed, mostly from a learned potential's proposal. Each element's binding energies are tied to one measured line, so the functionals' agreement on their size shows little, and it's their changes between members that test them. The runs have a frozen core, and on our test molecules r²SCAN's 2p shifts of Al, Si, P and S were on average 6 to 7% larger than all-electron PySCF's, by up to 0.6 eV, and some metals' were off by as large a share or more. A small shift whose initial- and final-state parts nearly cancel can be off by a larger one. A member with unlike atoms of an element gives the sort that its note names. Unless the quantity names an element, that atom can be of another element from one member to the next, as the one that binds comes first. Outside metals each face has its own zero, its vacuum level, so a change of binding energy between faces includes that of their potentials, and spectra wouldn't show it as it stands. Members can differ in their site and coverage, and their own records have the known errors."], "members": [{"member": "SiH4", "note": "2p3/2 of Si in SiH4, bonded to 4 H, and to 2 Cu of the surface; its sort is unchecked against measurements", "r²SCAN": 100.1, "RPBE": 100.13, "PBEsol": 100.12}, {"member": "SiH3Cl", "note": "2p3/2 of Si in SiH3Cl, bonded to 3 H and Cl, and to 2 Cu of the surface; its sort is unchecked against measurements", "r²SCAN": 100.8, "RPBE": 100.78, "PBEsol": 100.77}, {"member": "SiH2Cl2", "note": "2p3/2 of Si in SiH2Cl2, bonded to 2 H and 2 Cl, and to 2 Cu of the surface; its sort is unchecked against measurements", "r²SCAN": 101.41, "RPBE": 101.35, "PBEsol": 101.34}], "agreement": {"margin": 0.1, "all methods": {"on_each_member's_sign": {"agree": 3, "disagree": 0}, "on_each_pair's_order": {"agree": 3, "disagree": 0}}, "RPBE against r²SCAN": {"on_each_member's_sign": {"agree": 3, "disagree": 0}, "on_each_pair's_order": {"agree": 3, "disagree": 0}, "mean_difference": -0.0167, "mean_absolute_difference_as_percent_of_the_mean_size": 0.0, "mean_absolute_difference_in_changes_between_members_as_percent_of_their_mean_size": 6.9}, "PBEsol against r²SCAN": {"on_each_member's_sign": {"agree": 3, "disagree": 0}, "on_each_pair's_order": {"agree": 3, "disagree": 0}, "mean_difference": -0.0267, "mean_absolute_difference_as_percent_of_the_mean_size": 0.0, "mean_absolute_difference_in_changes_between_members_as_percent_of_their_mean_size": 6.9}}}, {"quantity": "shift of the named atom's line from the free molecule's, in eV", "methods_and_checks": ["Plane-wave PAW DFT in VASP 6.6.1, as the difference of total energies with and without a core hole, corrected on a surface for the hole's periodic images. Each functional takes the same structure, which r²SCAN+rVV10 in our DFT code relaxed, mostly from a learned potential's proposal. Each element's binding energies are tied to one measured line, so the functionals' agreement on their size shows little, and it's their changes between members that test them. The runs have a frozen core, and on our test molecules r²SCAN's 2p shifts of Al, Si, P and S were on average 6 to 7% larger than all-electron PySCF's, by up to 0.6 eV, and some metals' were off by as large a share or more. A small shift whose initial- and final-state parts nearly cancel can be off by a larger one. A member with unlike atoms of an element gives the sort that its note names. Unless the quantity names an element, that atom can be of another element from one member to the next, as the one that binds comes first. Outside metals each face has its own zero, its vacuum level, so a change of binding energy between faces includes that of their potentials, and spectra wouldn't show it as it stands. Members can differ in their site and coverage, and their own records have the known errors."], "members": [{"member": "SiH4", "note": "2p3/2 of Si in SiH4, bonded to 4 H, and to 2 Cu of the surface; counted from free SiH4's Si bonded to 4 H; its sort is unchecked against measurements", "r²SCAN": -2.14, "RPBE": -2.36, "PBEsol": -2.06}, {"member": "SiH3Cl", "note": "2p3/2 of Si in SiH3Cl, bonded to 3 H and Cl, and to 2 Cu of the surface; counted from free SiH3Cl's Si bonded to 3 H and Cl; its sort is unchecked against measurements", "r²SCAN": -2.4, "RPBE": -2.58, "PBEsol": -2.3}, {"member": "SiH2Cl2", "note": "2p3/2 of Si in SiH2Cl2, bonded to 2 H and 2 Cl, and to 2 Cu of the surface; counted from free SiH2Cl2's Si bonded to 2 H and 2 Cl; its sort is unchecked against measurements", "r²SCAN": -2.59, "RPBE": -2.73, "PBEsol": -2.47}], "agreement": {"margin": 0.1, "all methods": {"on_each_member's_sign": {"agree": 3, "disagree": 0}, "on_each_pair's_order": {"agree": 3, "disagree": 0}}, "RPBE against r²SCAN": {"on_each_member's_sign": {"agree": 3, "disagree": 0}, "on_each_pair's_order": {"agree": 3, "disagree": 0}, "mean_difference": -0.18, "mean_absolute_difference_as_percent_of_the_mean_size": 7.6, "mean_absolute_difference_in_changes_between_members_as_percent_of_their_mean_size": 17.8}, "PBEsol against r²SCAN": {"on_each_member's_sign": {"agree": 3, "disagree": 0}, "on_each_pair's_order": {"agree": 3, "disagree": 0}, "mean_difference": 0.1, "mean_absolute_difference_as_percent_of_the_mean_size": 4.2, "mean_absolute_difference_in_changes_between_members_as_percent_of_their_mean_size": 8.9}}}, {"quantity": "shift from the substrate's own line, of a surface atom that the species has changed, in eV", "methods_and_checks": ["Plane-wave PAW DFT in VASP 6.6.1, as the difference of total energies with and without a core hole, corrected on a surface for the hole's periodic images. Each functional takes the same structure, which r²SCAN+rVV10 in our DFT code relaxed, mostly from a learned potential's proposal. Each element's binding energies are tied to one measured line, so the functionals' agreement on their size shows little, and it's their changes between members that test them. The runs have a frozen core, and on our test molecules r²SCAN's 2p shifts of Al, Si, P and S were on average 6 to 7% larger than all-electron PySCF's, by up to 0.6 eV, and some metals' were off by as large a share or more. A small shift whose initial- and final-state parts nearly cancel can be off by a larger one. A member with unlike atoms of an element gives the sort that its note names. Unless the quantity names an element, that atom can be of another element from one member to the next, as the one that binds comes first. Outside metals each face has its own zero, its vacuum level, so a change of binding energy between faces includes that of their potentials, and spectra wouldn't show it as it stands. Members can differ in their site and coverage, and their own records have the known errors."], "members": [{"member": "SiH4", "note": "2p3/2 of surface Cu bonded to H and 9 Cu, and to Si of the species; its sort is unchecked against measurements", "r²SCAN": 0.53, "RPBE": 0.52, "PBEsol": 0.54}, {"member": "SiH3Cl", "note": "2p3/2 of surface Cu bonded to H and 9 Cu, and to Si of the species; its sort is unchecked against measurements", "r²SCAN": 0.62, "RPBE": 0.61, "PBEsol": 0.62}, {"member": "SiH2Cl2", "note": "2p3/2 of surface Cu bonded to H and 9 Cu, and to Si of the species; its sort is unchecked against measurements", "r²SCAN": 0.62, "RPBE": 0.61, "PBEsol": 0.63}], "agreement": {"margin": 0.1, "all methods": {"on_each_member's_sign": {"agree": 3, "disagree": 0}, "on_each_pair's_order": {"agree": 0, "disagree": 0, "too_close_to_tell": 3}}, "RPBE against r²SCAN": {"on_each_member's_sign": {"agree": 3, "disagree": 0}, "on_each_pair's_order": {"agree": 0, "disagree": 0, "too_close_to_tell": 3}, "mean_difference": -0.01, "mean_absolute_difference_as_percent_of_the_mean_size": 1.7, "mean_absolute_difference_in_changes_between_members_as_percent_of_their_mean_size": null}, "PBEsol against r²SCAN": {"on_each_member's_sign": {"agree": 3, "disagree": 0}, "on_each_pair's_order": {"agree": 0, "disagree": 0, "too_close_to_tell": 3}, "mean_difference": 0.00667, "mean_absolute_difference_as_percent_of_the_mean_size": 1.1, "mean_absolute_difference_in_changes_between_members_as_percent_of_their_mean_size": null}}}, {"quantity": "Cl 2p3/2 binding energy from the Fermi level, in eV", "methods_and_checks": ["Plane-wave PAW DFT in VASP 6.6.1, as the difference of total energies with and without a core hole, corrected on a surface for the hole's periodic images. Each functional takes the same structure, which r²SCAN+rVV10 in our DFT code relaxed, mostly from a learned potential's proposal. Each element's binding energies are tied to one measured line, so the functionals' agreement on their size shows little, and it's their changes between members that test them. The runs have a frozen core, and on our test molecules r²SCAN's 2p shifts of Al, Si, P and S were on average 6 to 7% larger than all-electron PySCF's, by up to 0.6 eV, and some metals' were off by as large a share or more. A small shift whose initial- and final-state parts nearly cancel can be off by a larger one. A member with unlike atoms of an element gives the sort that its note names. Unless the quantity names an element, that atom can be of another element from one member to the next, as the one that binds comes first. Outside metals each face has its own zero, its vacuum level, so a change of binding energy between faces includes that of their potentials, and spectra wouldn't show it as it stands. Members can differ in their site and coverage, and their own records have the known errors."], "members": [{"member": "SiH3Cl", "note": "2p3/2 of Cl in SiH3Cl, bonded to Si; its sort is unchecked against measurements", "r²SCAN": 199.14, "RPBE": 199.14, "PBEsol": 199.1}, {"member": "SiH2Cl2", "note": "2p3/2 of Cl in SiH2Cl2, bonded to Si; its sort is unchecked against measurements", "r²SCAN": 199.24, "RPBE": 199.23, "PBEsol": 199.18}], "agreement": {"margin": 0.1, "all methods": {"on_each_member's_sign": {"agree": 2, "disagree": 0}, "on_each_pair's_order": {"agree": 0, "disagree": 0, "too_close_to_tell": 1}}, "RPBE against r²SCAN": {"on_each_member's_sign": {"agree": 2, "disagree": 0}, "on_each_pair's_order": {"agree": 0, "disagree": 0, "too_close_to_tell": 1}, "mean_difference": -0.005, "mean_absolute_difference_as_percent_of_the_mean_size": 0.0, "mean_absolute_difference_in_changes_between_members_as_percent_of_their_mean_size": 10.0}, "PBEsol against r²SCAN": {"on_each_member's_sign": {"agree": 2, "disagree": 0}, "on_each_pair's_order": {"agree": 0, "disagree": 0, "too_close_to_tell": 1}, "mean_difference": -0.05, "mean_absolute_difference_as_percent_of_the_mean_size": 0.0, "mean_absolute_difference_in_changes_between_members_as_percent_of_their_mean_size": 20.0}}}]}